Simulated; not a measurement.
{"formula": "Mg2PdAl3", "space_group": "P6_3/mmc", "property": "orbital make-up of the electronic states", "method": {"name": "r²SCAN, with Löwdin's projections of the states", "program": "our DFT code", "known_error": "In our tests on 61 crystals, our DFT code and VASP agreed within 0.05 eV on a centre and 1 point on a share nine times in ten, but another choice of orbitals often changes a share by 10 to 60% of itself, and typically moves a centre by 0.1 eV, or by 0.3 for an early metal's d and 0.7 for a metal's p."}, "notes": ["Our DFT code projects the states on free atoms' orbitals, made orthogonal by Löwdin's method, and our own script averages over energy, so counts and shares are approximate.", "A shell's centre is the mean energy of the middle 80% of its filled states, over all its element's atoms, and its marks are the means around their 10% and 90% points. Its count includes its share of the bonds, so a formally empty shell has one too.", "Energies are from the Fermi level, and states are counted down to −12 eV, or −17 for Al 3p. A shell may have gaps between its marks, so its centre is a mean and needn't be a level. Weight in a distant band can pull a mark far out, and the centre too.", "Densities of states are of both spins, and are converged to about 5%, except beside narrow peaks and in dips. Those at the Fermi level are averaged over about 0.1 eV, so beside a steep edge they take in its tail.", "The rest of the states lies in shells that aren't named, such as most elements' outer s, or in no orbital, as between the atoms. Most metals' empty p shells aren't projected on, so their neighbours' counts and shares take in part of that weight."], "values": {"filled_shells": {"Pd 4d": {"electrons_per_atom": 9.4, "centre_eV": -4.12, "lower_mark_eV": -5.4, "upper_mark_eV": -2.8}, "Al 3p": {"electrons_per_atom": 2.8, "centre_eV": -3.64, "lower_mark_eV": -7.5, "upper_mark_eV": -0.7}}, "states_at_the_fermi_level_per_eV_per_atom": 0.26, "mean_states_per_eV_per_atom_in_ranges_from_the_fermi_level": {"−1.5 to 0 eV": 0.32, "−0.3 to 0 eV": 0.31, "0 to 0.3 eV": 0.25, "0 to 1.5 eV": 0.31}, "shares_at_the_fermi_level_percent": {"Al 3p": 54, "Pd 4d": 6, "the rest": 39}, "states_at_the_fermi_level_per_eV_per_atom_of_its_element": {"Pd 4d": 0.098, "Al 3p": 0.28}}, "structure": {"cell": {"a": 5.288, "c": 8.459}, "sites": [["Mg", "4f", "1/3", "2/3", 0.0614], ["Pd", "2a", 0, 0, 0], ["Al", "6h", 0.8326, 0.6652, 0.25]], "relaxed_in": "r²SCAN", "starting_structure": "a calculated one from the Alexandria database"}, "ground_state": {"method": "r²SCAN", "program": "our DFT code", "energy_above_hull_meV_per_atom": 0, "magnetic_order": "none"}, "notes_on_the_results": {"notes": ["Within 1.5 eV of the Fermi level the density of states, per eV and atom and averaged over about 0.1 eV, is highest (0.45) at +1.45 eV. Within 1.5 eV of the Fermi level it is lowest (0.19) at +0.55 eV."]}, "run_times": {"this_property": ["Our DFT code, r²SCAN single point with density of states (12 atoms, 320 k-points, 1,568-point k-mesh for the density of states): 11 s on 16 vCPUs (AMD EPYC)."]}}